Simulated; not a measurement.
{"material": "amorphous SiO₂/largely crystalline HfO₂ with an oxide layer of 50% Al and 50% Ce, at 10.9×10¹⁴ cations/cm²", "family": "thinner and thicker dipole layers between amorphous silica and largely crystalline hafnia", "design": {"dopant": "Al", "codopant": "Ce", "share": 50, "cations": 12}, "added_cations_1e14_per_cm2": {"Al": 5.44, "Ce": 5.44}, "method": "Learned potentials made this structure. NEP89 quenched the two films, and PET-MAD relaxed them, and then, with every mass set to 25 u, melted the middle of the stack at 5000 K, held it at 3200 K for 4.5 ps, cooled it to 1400 K in 9 ps and then to 100 K, and relaxed it. r²SCAN at 500 eV (PAW, Γ point, dipole correction) then relaxed it for up to 12 steps, towards 0.12 eV/Å. Atoms tagged 0 stayed where the potentials put them, and those tagged 2 moved as one body. The undoped stacks' and crystalline oxides' values were calculated beforehand in the DFT code, with the same PAW files. A threshold shift is the vacuum step of a blank, which is the same stack with a layer of HfO₂, less this stack's. The blank's layer has as many cations as this one. What HSE06 adds to the blank is taken from a blank with eight. No cell was tested for whether bonds still join the silica to the hafnia.", "check_against_measurements": "At this dose the method failed its check. With La, Al and Y, mean shifts from the blank were 0.37 V off, where predicting no shift gives 0.29, though the three came out in the measured order. From the stack with no layer, which wasn't the check's zero, they were 0.20 V off. The measured values were interpolated or scaled from other doses, and the other elements and quantities are unchecked at this one. Measured with Al alone, in other stacks: +40 mV for each 10¹⁴/cm² (Suarez-Segovia et al., IEEE Electron Device Letters), and +0.12 V for 0.56 nm of its oxide (Zheng et al., IEEE Transactions on Electron Devices, 2022). No measured shift was compared for Ce.", "limits": "There is no silicon channel, gate metal or fixed charge, and the layer was put at the interface by hand. The potentials have no explicit long-range electrostatics. PET-MAD's energies favour large dipoles more than r²SCAN's do, so it probably exaggerates differences between layers. The slab's free faces can set its gap. The melt's height is fixed by an assumed volume for each oxide, which the added thickness mostly repeats.", "note": "This is one small glass. Its step scatters from glass to glass by 0.6 to 1.2 V, depending on the layer, so only the mean of many is a prediction. A state's shares are as the DFT code divides it among the atoms, and another division would give other shares.", "zero_of_the_shifts": "The blank only adds HfO₂ to HfO₂, which should shift nothing, yet its vacuum step lies 0.41 ± 0.05 V from that of the stack with no layer, for an unknown cause. So the zero of these shifts is unsure by about that much, and those from the blank were mostly more negative than the measured ones.", "threshold_shift_of_all_cells_V": {"mean": -0.475, "standard_error": 0.065, "cells": 122, "mean_from_the_stack_with_no_layer": -0.058}, "r2SCAN": {"vacuum_step_hafnia_less_silica_eV": -0.03, "slab_gap_eV": 0.37, "highest_filled_state_shares": {"Si": 0.0, "O": 0.93, "Hf": 0.04, "Al": 0.0, "Ce": 0.03}, "lowest_empty_state_shares": {"Si": 0.0, "O": 0.03, "Hf": 0.0, "Al": 0.0, "Ce": 0.96}, "threshold_shift_V": -1.767, "largest_force_left_eV_per_angstrom": 0.208, "dopants": {"Al": {"effective_coordination_number": 4.11, "oxygen_bond_angstrom": 1.774, "share_of_its_oxygens_on_Si": 0.36, "share_of_its_oxygens_on_Hf": 0.5}, "Ce": {"effective_coordination_number": 5.13, "oxygen_bond_angstrom": 2.237, "share_of_its_oxygens_on_Si": 0.38, "share_of_its_oxygens_on_Hf": 0.59}}, "Si_O_Si_bridges": 39, "oxygens_on_one_Si": 19, "O_O_bonds": 0}, "structure_from_the_learned_potentials": {"cell_angstrom": [10.5, 10.5, 31.0], "elements": "Si O Si O O O O Si Si Si O Si Si O O O O O Si O O O Si Si O O Si O O Si Si O Si O O O O O Si O O Si O O O O O Si Si O O O O Si Si O O O O O O Si Si O O O O Si O Si O O O Hf Hf O Hf Hf O Hf Hf O O O O O O O O O Hf Hf Hf O O O O O O O Hf Hf Hf Hf O O O O Hf O O O Hf O O Hf O O O O O Hf O O O O O Hf O O O O Hf O Hf Hf Hf Hf O O O O O Hf Al O O O Ce O O Al O Ce Ce O O Al O O Ce Al O O O O O O Al Al O O Ce Ce O O O", "tags": "111110010000110110011101010101100001001110000101001011000001110010111011222111211211211111222111121211121212111112122212112122121112111112111221111111111111111111111111111111111", "positions_angstrom": [[7.05, 5.313, 10.007], [0.301, 9.593, 12.863], [1.203, 2.598, 10.53], [2.485, 2.993, 11.52], [7.038, 0.776, 9.75], [4.228, 0.771, 6.307], [3.615, 0.023, 8.662], [10.068, 6.006, 10.365], [8.544, 1.323, 6.423], [1.654, 8.799, 6.927], [7.317, 7.693, 6.404], [6.32, 3.353, 6.459], [3.096, 0.647, 16.782], [7.018, 3.604, 10.089], [10.498, 6.438, 8.848], [7.835, 3.222, 12.704], [8.696, 5.17, 10.301], [3.289, 8.769, 6.758], [4.272, 9.977, 7.277], [7.046, 6.866, 11.101], [4.794, 3.058, 12.677], [5.937, 7.681, 14.657], [1.027, 1.058, 6.138], [6.26, 2.314, 9.531], [3.034, 5.487, 8.324], [4.798, 2.095, 10.221], [7.544, 6.204, 7.047], [9.656, 7.419, 11.077], [8.376, 9.32, 8.287], [4.34, 9.952, 12.944], [9.301, 2.6, 12.508], [3.107, 3.1, 7.433], [0.102, 6.146, 7.269], [7.594, 2.522, 5.874], [7.888, 10.376, 6.007], [10.352, 3.308, 13.493], [9.104, 5.886, 6.74], [1.35, 9.315, 8.469], [3.975, 2.199, 11.645], [9.528, 10.37, 10.409], [0.639, 5.279, 11.32], [2.081, 4.222, 7.968], [1.308, 1.248, 7.744], [0.946, 4.78, 6.961], [2.177, 1.953, 5.36], [0.021, 1.205, 18.658], [8.712, 1.345, 8.067], [5.353, 6.148, 14.534], [7.343, 9.203, 7.007], [6.665, 4.953, 6.467], [10.196, 2.599, 11.09], [1.139, 9.95, 5.88], [3.641, 0.722, 12.192], [3.927, 6.039, 9.638], [8.544, 0.18, 9.191], [5.803, 9.532, 7.399], [6.145, 2.661, 7.938], [0.892, 7.412, 6.619], [7.179, 6.339, 8.626], [3.726, 5.943, 14.587], [1.314, 3.565, 9.238], [9.507, 10.121, 12.08], [2.012, 0.276, 8.855], [4.918, 3.121, 5.622], [3.193, 5.996, 11.085], [10.025, 1.533, 5.778], [1.648, 1.034, 10.205], [8.312, 7.484, 11.967], [5.354, 5.314, 9.894], [3.613, 2.255, 6.133], [4.284, 7.597, 9.246], [8.152, 9.114, 12.215], [2.044, 9.606, 23.791], [9.05, 7.934, 24.921], [0.311, 5.498, 23.313], [0.308, 6.213, 21.344], [9.099, 2.582, 22.77], [8.848, 1.243, 17.274], [9.059, 4.508, 23.818], [3.716, 4.695, 19.96], [5.29, 7.963, 21.141], [7.3, 6.689, 25.049], [3.197, 9.026, 13.577], [7.359, 0.963, 22.542], [5.548, 1.542, 24.495], [3.04, 0.275, 18.413], [7.38, 6.255, 21.385], [9.076, 9.773, 17.164], [5.905, 4.358, 19.751], [0.101, 6.173, 17.832], [3.791, 0.207, 24.328], [7.292, 0.206, 24.34], [5.547, 7.943, 24.914], [3.449, 8.937, 21.049], [3.858, 3.616, 22.081], [1.378, 4.566, 15.136], [0.207, 8.917, 21.701], [3.802, 9.129, 25.631], [5.592, 9.862, 20.157], [9.05, 1.538, 24.511], [0.022, 0.223, 20.54], [1.455, 8.869, 14.474], [4.032, 0.64, 20.234], [3.811, 5.501, 23.311], [3.921, 6.18, 21.379], [2.049, 1.542, 24.493], [8.889, 4.538, 19.855], [2.039, 7.036, 23.114], [1.837, 2.276, 18.72], [3.921, 1.087, 22.414], [8.452, 6.861, 13.425], [8.642, 9.998, 20.357], [2.021, 2.563, 22.499], [5.561, 4.515, 23.808], [1.959, 1.235, 20.682], [0.29, 0.204, 24.338], [5.541, 7.035, 23.109], [3.8, 6.687, 25.052], [1.071, 3.974, 18.01], [0.296, 9.124, 25.64], [5.957, 1.719, 20.763], [7.318, 6.056, 19.325], [7.29, 9.127, 25.64], [3.889, 2.575, 19.325], [2.06, 4.512, 23.81], [0.301, 6.684, 25.058], [7.315, 3.548, 22.192], [7.315, 5.499, 23.311], [0.293, 3.573, 22.366], [8.878, 7.355, 19.466], [5.056, 9.096, 11.74], [5.549, 9.607, 23.779], [7.512, 3.04, 20.023], [9.056, 1.985, 20.795], [0.337, 5.1, 19.572], [8.859, 8.047, 21.34], [5.544, 2.56, 22.712], [2.046, 7.938, 24.92], [2.206, 6.277, 19.462], [7.448, 4.712, 17.724], [0.233, 1.061, 22.504], [9.053, 7.031, 23.113], [9.044, 9.602, 23.794], [1.812, 7.774, 20.949], [5.872, 1.064, 15.186], [5.684, 7.139, 19.416], [9.051, 1.002, 12.761], [6.073, 2.815, 15.064], [5.896, 8.598, 10.035], [7.405, 0.466, 15.819], [6.036, 5.395, 15.853], [7.035, 10.494, 21.023], [7.91, 7.303, 16.767], [2.181, 5.661, 16.734], [2.211, 5.275, 12.822], [0.985, 6.88, 13.657], [7.063, 8.828, 21.818], [7.762, 5.632, 16.273], [9.25, 5.264, 15.334], [2.53, 2.175, 16.832], [5.532, 3.508, 17.277], [6.285, 3.604, 13.414], [6.006, 5.319, 13.33], [7.295, 2.073, 18.268], [9.64, 2.521, 16.127], [0.93, 8.995, 19.426], [2.12, 10.248, 15.838], [4.67, 0.825, 16.416], [10.293, 3.773, 15.156], [9.889, 6.66, 14.379], [9.894, 8.255, 15.183], [5.536, 10.482, 13.884], [7.643, 8.832, 15.273], [10.329, 8.221, 17.672], [1.713, 7.638, 16.239], [3.99, 4.848, 17.891], [1.859, 3.82, 20.371]]}, "structure_after_r2SCAN": {"cell_angstrom": [10.5, 10.5, 31.0], "elements": "Si O Si O O O O Si Si Si O Si Si O O O O O Si O O O Si Si O O Si O O Si Si O Si O O O O O Si O O Si O O O O O Si Si O O O O Si Si O O O O O O Si Si O O O O Si O Si O O O Hf Hf O Hf Hf O Hf Hf O O O O O O O O O Hf Hf Hf O O O O O O O Hf Hf Hf Hf O O O O Hf O O O Hf O O Hf O O O O O Hf O O O O O Hf O O O O Hf O Hf Hf Hf Hf O O O O O Hf Al O O O Ce O O Al O Ce Ce O O Al O O Ce Al O O O O O O Al Al O O Ce Ce O O O", "tags": "111110010000110110011101010101100001001110000101001011000001110010111011222111211211211111222111121211121212111112122212112122121112111112111221111111111111111111111111111111111", "positions_angstrom": [[7.052, 5.328, 10.024], [0.225, 9.696, 12.866], [1.219, 2.606, 10.523], [2.504, 3.003, 11.504], [7.046, 0.801, 9.75], [4.228, 0.771, 6.307], [3.615, 0.023, 8.662], [10.054, 6.005, 10.359], [8.544, 1.323, 6.423], [1.654, 8.799, 6.927], [7.317, 7.693, 6.404], [6.32, 3.353, 6.459], [3.246, 0.83, 16.558], [6.902, 3.653, 10.103], [10.498, 6.438, 8.848], [7.91, 3.42, 12.635], [8.69, 5.157, 10.258], [3.289, 8.769, 6.758], [4.272, 9.977, 7.277], [7.096, 6.866, 11.133], [4.871, 3.038, 12.581], [5.916, 7.687, 14.704], [1.027, 1.058, 6.138], [6.242, 2.31, 9.523], [3.034, 5.487, 8.324], [4.756, 2.09, 10.148], [7.544, 6.204, 7.047], [9.665, 7.414, 11.088], [8.376, 9.32, 8.287], [4.344, 9.946, 12.838], [9.319, 2.676, 12.473], [3.107, 3.1, 7.433], [0.102, 6.146, 7.269], [7.594, 2.522, 5.874], [7.888, 10.376, 6.007], [10.418, 3.286, 13.468], [9.104, 5.886, 6.74], [1.35, 9.315, 8.469], [3.983, 2.202, 11.593], [9.552, 10.399, 10.385], [0.595, 5.267, 11.331], [2.081, 4.222, 7.968], [1.308, 1.248, 7.744], [0.946, 4.78, 6.961], [2.177, 1.953, 5.36], [0.149, 1.265, 18.356], [8.712, 1.345, 8.067], [5.368, 6.161, 14.498], [7.343, 9.203, 7.007], [6.665, 4.953, 6.467], [10.206, 2.629, 11.058], [1.139, 9.95, 5.88], [3.637, 0.72, 12.122], [3.85, 6.074, 9.644], [8.544, 0.18, 9.191], [5.803, 9.532, 7.399], [6.145, 2.661, 7.938], [0.892, 7.412, 6.619], [7.179, 6.339, 8.626], [3.74, 5.992, 14.591], [1.328, 3.575, 9.239], [9.443, 10.205, 12.051], [2.012, 0.276, 8.855], [4.918, 3.121, 5.622], [3.115, 6.02, 11.066], [10.025, 1.533, 5.778], [1.646, 1.042, 10.201], [8.344, 7.54, 12.0], [5.356, 5.529, 9.948], [3.613, 2.255, 6.133], [4.162, 7.651, 9.227], [8.123, 9.162, 12.117], [2.124, 9.862, 23.499], [9.13, 8.19, 24.63], [0.391, 5.754, 23.021], [0.466, 6.416, 21.06], [9.164, 2.847, 22.462], [8.834, 1.244, 17.167], [9.14, 4.764, 23.527], [3.824, 4.95, 19.728], [5.423, 8.222, 20.854], [7.381, 6.945, 24.758], [3.204, 8.979, 13.412], [7.463, 1.263, 22.26], [5.628, 1.798, 24.204], [3.086, 0.473, 18.162], [7.414, 6.611, 21.083], [8.869, 9.732, 17.17], [5.909, 4.641, 19.615], [0.188, 6.37, 17.55], [3.871, 0.462, 24.037], [7.372, 0.462, 24.048], [5.628, 8.198, 24.623], [3.568, 9.213, 20.811], [3.927, 3.891, 21.78], [1.431, 4.634, 14.983], [0.307, 9.144, 21.452], [3.883, 9.384, 25.34], [5.703, 10.112, 19.837], [9.131, 1.794, 24.22], [0.153, 0.438, 20.318], [1.5, 8.998, 14.372], [4.128, 0.832, 20.018], [3.891, 5.757, 23.02], [3.929, 6.492, 21.093], [2.13, 1.798, 24.202], [8.962, 4.874, 19.606], [2.119, 7.291, 22.823], [1.913, 2.473, 18.455], [3.992, 1.358, 22.132], [8.462, 6.964, 13.471], [8.754, 10.286, 20.105], [2.092, 2.826, 22.257], [5.641, 4.771, 23.517], [2.036, 1.501, 20.402], [0.37, 0.46, 24.047], [5.621, 7.29, 22.817], [3.88, 6.943, 24.76], [1.036, 4.095, 17.703], [0.376, 9.38, 25.348], [6.029, 1.965, 20.502], [7.412, 6.347, 18.993], [7.37, 9.383, 25.348], [4.014, 2.756, 19.019], [2.14, 4.768, 23.518], [0.381, 6.939, 24.766], [7.394, 3.839, 21.876], [7.396, 5.754, 23.019], [0.379, 3.836, 22.058], [9.033, 7.612, 19.254], [5.086, 9.102, 11.626], [5.63, 9.863, 23.488], [7.579, 3.356, 19.664], [9.129, 2.304, 20.461], [0.416, 5.305, 19.301], [8.909, 8.345, 21.099], [5.639, 2.829, 22.425], [2.127, 8.194, 24.628], [2.274, 6.512, 19.128], [7.426, 4.564, 17.676], [0.311, 1.334, 22.222], [9.134, 7.287, 22.822], [9.124, 9.858, 23.502], [1.96, 7.966, 20.731], [6.003, 1.095, 14.98], [5.764, 7.408, 19.109], [8.933, 1.092, 12.676], [6.151, 2.833, 14.894], [5.89, 8.39, 9.991], [7.527, 0.491, 15.592], [6.084, 5.303, 15.724], [7.123, 10.814, 20.722], [7.829, 7.095, 16.881], [2.258, 5.888, 16.555], [2.148, 5.262, 12.843], [0.987, 6.96, 13.696], [7.131, 9.165, 21.558], [7.784, 5.458, 16.22], [9.286, 5.263, 15.281], [2.852, 2.432, 16.593], [5.36, 3.421, 17.1], [6.32, 3.69, 13.304], [5.933, 5.392, 13.208], [7.283, 2.062, 18.101], [9.633, 2.538, 16.028], [1.129, 9.244, 19.242], [2.259, 10.521, 15.551], [4.853, 0.917, 16.285], [10.371, 3.792, 15.133], [9.899, 6.736, 14.432], [9.877, 8.318, 15.245], [5.525, 10.458, 13.786], [7.612, 8.799, 15.476], [10.521, 8.464, 17.602], [1.848, 7.952, 16.147], [4.006, 4.995, 17.651], [1.961, 4.031, 20.015]]}, "run_times": ["melt and quench of 2 cells with the learned potential PET-MAD, 64 runs (177 atoms): 2,208 to 4,843 s each on 4 vCPUs (AMD EPYC, Intel Xeon).", "r²SCAN relaxation, 127 runs (177 atoms): 506 to 12,526 s each on 16 vCPUs (AMD EPYC, Intel Xeon).", "HSE06 single point, 4 runs (177 atoms): 598 to 713 s each on 16 vCPUs (AMD EPYC).", "r²SCAN relaxation, with no result as it passed its time limit: 21,604 s on 16 vCPUs (AMD EPYC)."]}